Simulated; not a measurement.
{"material": "amorphous Si₉₄Al₆ oxynitride with 88% N", "family": "silicate glasses and oxynitrides", "design": {"base": "Si", "second": "Al", "second_percent": 6, "third": null, "third_percent": 0, "fourth": null, "fourth_percent": 0, "nitrogen": 88}, "nominal_atomic_percent": {"Al": 2.53, "N": 50.84, "O": 6.93, "Si": 39.7}, "method": "One cell of this glass, which learned potentials quenched from the melt and DFT then relaxed. One cell's values scatter about the glass's. Springs kept the hot anions from pairing. So fast a quench leaves more disorder than a real glass has, and the composition may really crystallise or unmix. VASP then calculated the cells in r²SCAN+rVV10 at one k-point, without spin. A cell counts as relaxed if no force is over 0.15 eV/Å. A learned potential proposes how the ions follow a strain or a field, and directions in which it slides are pinned. That can leave one cell's modulus a fifth too high. The moduli are Voigt's averages, an upper bound. Neighbours are counted within 1.32 times the cation's usual distance to its three nearest anions, and their means are over the cations. The mean bond length averages each kind of bond's median. The formation energy is from the elements' crystals and molecules, whose runs had their own cutoff and k-meshes, with no correction. The electrons' responses are plain r²SCAN's. The spectrum is of independent electrons on a finer mesh, with the empty bands raised by HSE06's shift. Tauc's line is fitted where α is 30,000 to 200,000 per cm, and no gap is given where it ends well below the cells' lowest transitions. The index is at 633 nm, from ε∞ in a finite field, with that spectrum's dispersion.", "check_against_measurements": {"summary": "Against measurements on dense films and bulk glasses of oxides and oxynitrides, this method's mean error, and its root-mean-square error in a change, were: density 1% low and 5% (45 cases); Young's modulus 18% low and 21% (29 cases); index 1% high and 3% (34 cases); dielectric constant κ 3% low and 37% (76 cases); Tauc gap 13% low and 23% (31 cases, and 1 with no value). Over amorphous materials of all sorts, they were 1% high and 2% for 50 bond lengths, and 1% high and 13% for 53 coordination numbers. No formation energy or thermal conductivity was compared.", "properties": {"density": {"bar": "met", "least_change_taken_as_resolved": "12%"}, "Young's modulus": {"bar": "missed, with an error in a change of 21% (23% among films), against a bar of 11% and 64% for predicting no change", "least_change_taken_as_resolved": "26%"}, "refractive index": {"bar": "missed, with an error in a change of 4.1% among films, against a bar of 3.5% and 19% for predicting no change", "least_change_taken_as_resolved": "7%"}, "dielectric constant κ": {"bar": "missed, with an error in a change of 37% (45% among films), against a bar of 15% and 90% for predicting no change", "least_change_taken_as_resolved": "57%"}, "Tauc gap": {"bar": "missed, with an error in a change of 23%, against a bar of 9% and 39% for predicting no change", "least_change_taken_as_resolved": "26%"}, "mean bond length": {"bar": "missed, with an error in a change of 2.7% among films, against a bar of 2% and 22% for predicting no change", "least_change_taken_as_resolved": "4%"}, "mean coordination number": {"bar": "missed, with an error in a change of 13% (15% among films), against a bar of 10% and 69% for predicting no change", "least_change_taken_as_resolved": "17%"}}}, "atoms_in_the_cell": {"Al": 3, "N": 53, "O": 7, "Si": 41}, "density_g_per_cm3": 2.961, "youngs_modulus_gpa": 227.35, "mean_coordination": 4.0, "mean_bond_length_angstrom": 1.74, "formation_energy_ev_per_atom": -1.251, "static_dielectric_constant": 8.045, "refractive_index": 1.983, "tauc_gap_ev": 4.56, "bulk_modulus_gpa": 156.092, "shear_modulus_gpa": 90.416, "electronic_dielectric_constant": 3.824, "hse06_gap_between_levels_at_gamma_ev": 4.314, "failures": [], "structure_from_the_learned_potential": {"cubic_cell_side_angstrom": 10.546, "positions_angstrom": {"Al": [[8.314, 3.345, 7.108], [1.146, 9.844, 6.94], [5.849, 5.404, 6.545]], "N": [[9.578, 2.264, 7.836], [4.977, 1.073, 2.637], [5.28, 10.401, 0.264], [6.44, 2.368, 0.391], [4.354, 7.574, 0.373], [7.927, 0.196, 1.2], [6.86, 3.284, 8.399], [2.599, 7.518, 5.606], [2.157, 0.183, 3.458], [1.591, 8.518, 8.175], [10.44, 6.881, 5.674], [6.396, 6.377, 2.039], [4.684, 9.152, 8.709], [9.004, 2.764, 5.123], [1.257, 7.039, 0.028], [2.938, 4.357, 2.037], [3.831, 6.632, 8.186], [9.011, 7.027, 9.01], [7.656, 0.654, 9.047], [4.975, 4.64, 3.599], [4.535, 9.805, 4.274], [9.332, 2.35, 10.49], [3.596, 2.122, 0.327], [7.995, 4.891, 3.016], [8.819, 5.202, 7.424], [2.718, 0.215, 7.118], [1.053, 1.82, 1.286], [9.169, 6.956, 1.228], [7.807, 4.929, 10.49], [5.208, 3.794, 6.207], [1.235, 5.928, 7.833], [5.026, 4.679, 10.435], [1.875, 5.516, 3.907], [10.491, 4.464, 9.55], [10.327, 8.998, 0.225], [4.152, 7.202, 3.362], [0.851, 7.958, 3.001], [0.475, 9.312, 5.284], [2.461, 9.951, 10.456], [9.827, 9.869, 7.389], [7.561, 1.214, 6.677], [1.307, 1.784, 9.141], [5.028, 1.174, 7.509], [6.755, 2.725, 4.233], [7.53, 0.182, 3.939], [2.708, 4.916, 9.969], [4.834, 8.659, 6.39], [1.015, 2.783, 3.792], [6.151, 8.949, 2.254], [4.003, 2.046, 4.91], [10.266, 0.15, 3.038], [8.945, 2.297, 2.494], [6.378, 6.636, 7.811]], "O": [[6.589, 6.052, 5.095], [0.929, 1.664, 6.243], [7.39, 8.553, 10.33], [0.12, 4.288, 1.82], [0.414, 4.223, 6.001], [2.944, 2.961, 7.39], [8.259, 7.985, 6.439]], "Si": [[6.483, 3.861, 10.021], [4.047, 6.046, 9.852], [7.925, 5.783, 1.495], [10.514, 5.561, 6.758], [4.052, 8.244, 4.891], [5.082, 7.761, 7.815], [10.123, 2.79, 1.356], [1.256, 5.595, 9.54], [8.676, 0.578, 2.671], [1.423, 4.211, 2.86], [0.817, 9.561, 3.674], [8.027, 6.869, 7.591], [2.115, 1.187, 0.035], [3.536, 3.872, 0.47], [0.216, 2.796, 5.314], [5.06, 1.416, 0.946], [9.785, 8.529, 6.168], [0.24, 7.604, 1.369], [3.739, 0.702, 3.84], [3.526, 5.507, 3.245], [5.183, 3.264, 4.537], [1.973, 1.685, 7.537], [6.719, 9.625, 0.795], [8.223, 3.353, 3.599], [1.256, 8.691, 9.848], [1.243, 7.008, 4.541], [5.899, 10.245, 3.325], [8.932, 8.036, 10.392], [7.885, 1.438, 0.009], [1.02, 1.305, 2.901], [4.294, 10.136, 7.362], [10.386, 2.721, 9.208], [5.179, 7.553, 1.963], [6.571, 1.588, 8.06], [8.875, 0.658, 7.75], [2.334, 7.18, 7.4], [7.627, 1.499, 5.053], [4.097, 9.272, 10.284], [9.014, 5.315, 9.314], [6.45, 5.562, 3.551], [4.262, 2.45, 6.602]]}}, "structure_relaxed_by_dft": {"cubic_cell_side_angstrom": 10.539, "positions_angstrom": {"Al": [[8.305, 3.337, 7.097], [1.149, 9.833, 6.931], [5.815, 5.403, 6.576]], "N": [[9.579, 2.266, 7.821], [4.975, 1.062, 2.634], [5.287, 10.398, 0.259], [6.44, 2.369, 0.387], [4.365, 7.566, 0.358], [7.921, 0.194, 1.202], [6.848, 3.295, 8.387], [2.604, 7.499, 5.598], [2.159, 0.183, 3.44], [1.589, 8.509, 8.16], [10.424, 6.876, 5.666], [6.396, 6.376, 2.047], [4.674, 9.15, 8.7], [9.005, 2.753, 5.127], [1.269, 7.029, 0.02], [2.927, 4.357, 2.023], [3.84, 6.618, 8.169], [9.016, 7.027, 9.001], [7.649, 0.662, 9.041], [4.967, 4.626, 3.576], [4.528, 9.788, 4.265], [9.329, 2.341, 10.483], [3.597, 2.117, 0.321], [7.991, 4.898, 3.036], [8.822, 5.202, 7.418], [2.716, 0.213, 7.109], [1.056, 1.834, 1.286], [9.164, 6.951, 1.223], [7.802, 4.931, 10.488], [5.166, 3.809, 6.198], [1.234, 5.921, 7.826], [5.026, 4.675, 10.425], [1.871, 5.52, 3.891], [10.484, 4.456, 9.549], [10.322, 8.989, 0.213], [4.154, 7.191, 3.355], [0.847, 7.949, 2.993], [0.49, 9.284, 5.277], [2.464, 9.944, 10.449], [9.829, 9.873, 7.367], [7.548, 1.205, 6.676], [1.299, 1.763, 9.138], [5.016, 1.18, 7.503], [6.753, 2.734, 4.257], [7.523, 0.178, 3.942], [2.71, 4.901, 9.946], [4.836, 8.646, 6.383], [1.008, 2.785, 3.79], [6.148, 8.941, 2.248], [3.998, 2.04, 4.907], [10.258, 0.147, 3.038], [8.927, 2.296, 2.496], [6.381, 6.631, 7.832]], "O": [[6.541, 6.057, 5.112], [0.927, 1.657, 6.234], [7.378, 8.535, 10.325], [0.102, 4.297, 1.832], [0.422, 4.229, 5.983], [2.92, 2.965, 7.391], [8.25, 7.989, 6.442]], "Si": [[6.482, 3.862, 10.014], [4.049, 6.039, 9.84], [7.92, 5.781, 1.502], [10.509, 5.558, 6.75], [4.055, 8.226, 4.88], [5.088, 7.763, 7.817], [10.104, 2.792, 1.358], [1.258, 5.584, 9.528], [8.666, 0.574, 2.674], [1.417, 4.211, 2.856], [0.822, 9.552, 3.668], [8.026, 6.867, 7.592], [2.113, 1.182, 0.04], [3.535, 3.868, 0.463], [0.218, 2.795, 5.314], [5.063, 1.417, 0.946], [9.779, 8.519, 6.16], [0.244, 7.592, 1.361], [3.742, 0.699, 3.841], [3.521, 5.502, 3.236], [5.171, 3.265, 4.538], [1.964, 1.677, 7.537], [6.717, 9.618, 0.792], [8.222, 3.355, 3.609], [1.264, 8.685, 9.832], [1.24, 7.007, 4.532], [5.9, 10.228, 3.326], [8.926, 8.033, 10.381], [7.883, 1.438, 0.014], [1.019, 1.308, 2.898], [4.293, 10.13, 7.349], [10.379, 2.717, 9.198], [5.177, 7.545, 1.952], [6.557, 1.593, 8.058], [8.869, 0.66, 7.746], [2.338, 7.169, 7.387], [7.622, 1.496, 5.056], [4.102, 9.27, 10.278], [9.014, 5.314, 9.317], [6.437, 5.564, 3.562], [4.24, 2.46, 6.599]]}}, "run_times": ["melt and quench on the learned potential PET-MAD-S 1.6 (with VASP's single points, to correct its pressure), 6 runs (97 to 104 atoms): 4,388 to 7,732 s each on 4 vCPUs (AMD EPYC, Intel Xeon).", "r²SCAN+rVV10 relaxation in VASP, 6 runs (97 to 104 atoms): 171 to 304 s each on 16 vCPUs (AMD EPYC, Intel Xeon).", "r²SCAN response to a field in VASP, 4 runs (97 to 104 atoms): 530 to 992 s each on 16 vCPUs (AMD EPYC, Intel Xeon).", "r²SCAN+rVV10 force constants in VASP, 4 runs (97 to 104 atoms): 451 to 719 s each on 16 vCPUs (AMD EPYC, Intel Xeon).", "r²SCAN+rVV10 elastic constants in VASP, 6 runs (97 to 104 atoms): 397 to 740 s each on 16 vCPUs (AMD EPYC, Intel Xeon).", "HSE06 levels in VASP, 4 runs (97 to 104 atoms): 68 to 169 s each on 16 vCPUs (AMD EPYC, Intel Xeon).", "r²SCAN optical spectrum in VASP, 4 runs (97 to 104 atoms): 245 to 1,041 s each on 16 vCPUs (AMD EPYC)."]}